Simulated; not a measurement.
{"formula": "Ba4Sb2O9", "space_group": "P6_3/m", "property": "lattice thermal conductivity", "of": {"temperature_K": 300}, "method": {"name": "the phonons' Boltzmann equation by relaxation times, with three-phonon and isotope scattering, and wave-like tunnelling between branches, on forces from r²SCAN", "program": "The DFT code and phono3py 4.13, with our own scripts for the force constants", "known_error": "In our tests near 300 K, some in PBEsol, crystals that were too anharmonic for this method or had imaginary modes came out at 0.3 to 4 times the measured value."}, "notes": ["The crystal is taken as perfectly ordered, and any mixing of its elements on one kind of site, as in a solid solution, would usually lower the conductivity, and greatly if their masses differ widely.", "An element's sites are numbered in the order in which the structure lists them.", "The values leave out spin–orbit coupling.", "The remaining notes are on the crystal's structure and ground state.", "The gap in r²SCAN is typically 20 to 30% too narrow, by our tests."], "caution": "Some of these results are doubtful; see the notes after them.", "structure": {"cell": {"a": 6.102, "c": 16.468}, "sites": [["Ba", "2a", 0, 0, 0.25], ["Ba", "2b", 0, 0, 0], ["Ba", "4f", "1/3", "2/3", 0.1258], ["Sb", "4f", "1/3", "2/3", 0.6613], ["O", "6h", 0.4785, 0.0497, 0.25], ["O", "12i", 0.1104, 0.3529, 0.6072]], "relaxed_in": "r²SCAN", "starting_structure": "a guess, made by putting other elements into another crystal's structure, and relaxing or resizing it with learned potentials"}, "values": {"conductivity_W_per_m_K": null}, "ground_state": {"method": "r²SCAN", "program": "dft", "energy_above_hull_meV_per_atom": 0, "magnetic_order": "none"}, "notes_on_the_results": {"notes": ["The conductivity isn't settled, since the fitted force constants give imaginary phonons, among them one of 7i cm⁻¹ at M (in the Brillouin zone of P6_3/m), moving the atoms mostly along c, with 59% of its kinetic energy on Ba (47% on Ba3 and 12% on Ba2), 24% on Sb and 17% on O (13% on O2), which may be the fit's error or a real instability.", "With the imaginary modes simply left out, phono3py gives 0.92 W/(m K) at 300 K, as a mean over directions, with principal values from 0.77 to 1.0. That is by relaxation times and tunnelling, and without four-phonon scattering. It may be far off, and counts as no value. In our test in DFT, five real crystals with modes of up to 110i cm⁻¹ came out at 0.3 to 1.9 times their measured conductivities.", "Its harmonic spectrum, by frozen waves, leaves it unsettled whether any mode is imaginary. The lowest came out at 7i cm⁻¹ at M."]}, "run_times": {"this_property": ["Drawing of randomly displaced supercells: 3 s on 4 vCPUs (AMD EPYC).", "r²SCAN single point, 52 runs: from 9 s (90 atoms, 2 k-points) to 38 s (150 atoms, 4 k-points) on 16 vCPUs, summing to 16 min.", "r²SCAN DFPT permittivity and Born charges with their ground state (30 atoms, 32 k-points, further k-points of its own for the field's response): 34 s on 16 vCPUs (AMD EPYC).", "phono3py, harmonic phonons, after a fit of force constants to given forces (30 atoms, 147 q-points): 93 s on 16 vCPUs (Intel Xeon).", "phono3py, phonon Boltzmann transport by relaxation times with three-phonon scattering, after a fit of force constants to given forces (30 atoms, 147 q-points): 3.6 min on 16 vCPUs (Intel Xeon).", "Together these used 5.8 vCPU-hours."]}}